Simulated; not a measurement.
{"formula": "Pd5As", "space_group": "C2/m", "property": "electric field gradients and quadrupole couplings", "method": {"name": "r²SCAN", "program": "dft", "known_error": "In our tests on 74 crystals, 83 quadrupole couplings of various elements lay typically 10% from the measured ones, and within 25% four times in five, though small ones can be far off."}, "notes": ["The gradients are for atoms at rest. Vzz is the tensor's principal value of largest size. A coupling is the size of eQVzz/h, for the isotope's tabulated quadrupole moment Q (Stone, IAEA, INDC(NDS)-0833, 2021). A site's number counts its element's sites in the structure's order.", "The remaining notes are on the crystal's structure and ground state.", "A measured crystal that otherwise matches it is reported with a distortion to a lower symmetry, which the calculated one lacks."], "values": {"sites": {"Pd1": {"Vzz_1e21_V_per_m2": null}, "Pd2": {"Vzz_1e21_V_per_m2": null}, "Pd3": {"Vzz_1e21_V_per_m2": null}, "Pd4": {"Vzz_1e21_V_per_m2": null}, "As": {"Vzz_1e21_V_per_m2": 3.03, "asymmetry": 0.65, "Vzz_axis": "at 19° to its shortest bond (to Pd)", "isotope": "75As", "quadrupole_coupling_size_MHz": 22.8, "highest_NQR_line_MHz": 12.2}}}, "structure": {"cell": {"a": 5.557, "b": 7.755, "c": 8.516, "beta": 98.82}, "sites": [["Pd", "4g", 0, 0.1832, 0], ["Pd", "4i", 0.2567, 0, 0.5065], ["Pd", "4i", 0.3572, 0, 0.8522], ["Pd", "8j", 0.0372, 0.239, 0.6742], ["As", "4i", 0.2274, 0, 0.2137]], "relaxed_in": "r²SCAN", "starting_structure": "a measured one from the Crystallography Open Database"}, "ground_state": {"method": "r²SCAN", "program": "dft", "energy_above_hull_meV_per_atom": 0, "magnetic_order": "none"}, "notes_on_the_results": {"notes": ["In 10²¹ V/m², Vzz comes out as +4.83 (asymmetry 0.26) at Pd1, +5.25 (asymmetry 0.00) at Pd2, +7.7 (asymmetry 0.10) at Pd3 and +5.1 (asymmetry 0.70) at Pd4. That isn't given as a value, since it's what is left of large parts that cancel, on which our codes have disagreed.", "By Löwdin's projections, As's p orbital along the axis of Vzz holds 1.09 electrons, and the two across it 1.13 each on average. These counts move charge from anions to cations, so they compare only between sites with like neighbours, and to about 0.03 electron. In our tests an imbalance of under 0.2 electron followed the gradient poorly.", "The remaining notes are on the crystal's structure and ground state.", "The crystal's relaxation began in space group C2 with 12 atoms in the primitive cell, and ended within 0.03 Å of the higher symmetry of space group C2/m."]}, "run_times": {"this_property": ["r²SCAN single point with electric field gradients, 2 runs (12 atoms): 22 s (540 k-points) and 36 s (1,152 k-points) on 16 vCPUs (AMD EPYC).", "r²SCAN single point (12 atoms, 540 k-points): 27 s on 16 vCPUs (AMD EPYC).", "Together these used 23 vCPU-minutes."]}}